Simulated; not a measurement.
{"formula": "CdScNpO6", "space_group": "P-31c", "property": "Mössbauer parameters", "of": {"nucleus": "237Np"}, "method": {"name": "r²SCAN", "program": "dft", "known_error": "In our tests its isomer shifts missed 6 measured ones by 6 mm/s on average, of a range of 92."}, "notes": ["The parameters are for atoms at rest. They are calculated with harder PAW data than usual. Velocities are for the γ ray of 59.54 keV. The coupling is eQVzz, for the ground level's tabulated quadrupole moment Q of +3886 mb (Stone, IAEA, INDC(NDS)-0833, 2021).", "The isomer shift is against NpAl₂, from the density at the nucleus by a straight line that is fitted to the measured shifts of 6 sites. So few sites, of which only one is in a metal, make the known error itself unsure. The one of Np(VI) was missed by 16 mm/s when it was left out of the fit. We haven't compared this nucleus's calculated couplings with measured ones.", "Spin–orbit coupling is left out, which can move the gradients at and beside Np. In our tests it moved some heavy elements' by next to nothing, and Bi's in Bi₂Se₃ by over half.", "The remaining notes are on the crystal's structure and ground state.", "Where empty 5f levels set the gap, that in r²SCAN can be far narrower than a hybrid functional's, and we haven't tested it against measurement.", "With spin–orbit coupling a gap in r²SCAN is usually too narrow, so it needn't be nearer the real one than the gap without."], "structure": {"cell": {"a": 5.508, "c": 9.25}, "sites": [["Cd", "2b", 0, 0, 0], ["Sc", "2c", "1/3", "2/3", 0.25], ["Np", "2d", "2/3", "1/3", 0.25], ["O", "12i", 0.0123, 0.3635, 0.6374]], "relaxed_in": "r²SCAN", "starting_structure": "a calculated one from the Alexandria database"}, "values": {"sites": {"Np": {"isomer_shift_mm_per_s": -81, "quadrupole_coupling_mm_per_s": 65.92, "Vzz_1e21_V_per_m2": 33.7, "asymmetry": 0, "Vzz_axis": "along c"}}}, "ground_state": {"method": "r²SCAN", "program": "dft", "energy_above_hull_meV_per_atom": 77, "magnetic_order": "none"}, "run_times": {"this_property": ["r²SCAN single point with electric field gradients (18 atoms, 196 k-points, 800 eV cutoff): 41 s on 4 vCPUs (AMD EPYC)."]}}